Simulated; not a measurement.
{"step": "(Cp)* → CHCHCHCHCH*", "abbreviations": {"Cp": "cyclopentadienyl, C5H5"}, "face": "Ir(100)", "about": "Part of a network of reactions for the thermal atomic layer deposition of Ir on itself. The slab was cut from the crystal at rev-vdW-DF2's lattice (a = 3.859 Å), and is 7.7 Å thick, with its lowest 60% of atoms held. In rev-vdW-DF2 its surface energy is 22% above that of the lowest face that was tried, (111). In rev-vdW-DF2's tests of this slab with Cl, CO and an adatom, a finer k-mesh than the energies' moved an energy of adsorption by up to 0.009 eV (0.5%), a wider cell (where the site was the same) by 0.02 eV (0.9%), and more held layers by 0.06 eV (3.3%), where the percentages are of those energies' mean size. This face is as it was cut. A real clean Ir(100) takes on a denser, nearly hexagonal top layer, which many adsorbates undo, and which wasn't calculated.", "method": "Plane-wave PAW DFT in our DFT code. rev-vdW-DF2 made the structures and vibrations, from starts that learned potentials proposed, and r²SCAN+rVV10, optB88-vdW and RPBE are single points on those structures. optB88-vdW is close kin to rev-vdW-DF2, so their agreement shows little, and RPBE has no dispersion, so it binds large fragments too weakly. A star marks what is adsorbed. Each fragment is alone in its cell on a clean face, where a film that grows is crowded and rough. Energies are electronic, with no zero-point energy unless they say so. The slab is Ir80, with its lowest 48 atoms held, in a cell of 1.19 nm² by 22.5 Å, with a dipole correction. Its k-mesh is 2×2 shifted for structures and 3×3 shifted for energies, which are extrapolated from a Gaussian smearing of 0.2 eV. Each energy had a search for lower electronic states. rev-vdW-DF2's also tested for a magnet, and the other methods have spin only where it found one. Wavenumbers are with the slab held still, so by the reduced mass the stretch of a bond to one of its atoms is too low, by up to about half where that atom is much the lighter. Reactants and products are each at their lowest found, and apart, from runs that aren't among those timed here. Atoms count as bonded within 1.22 times the sum of their covalent radii plus 0.1 Å, and hollows of different stacking aren't told apart.", "search": "The learned potential PET-MAD began 18 scans and 40 guesses with the bonds half made, and refined the lowest, which it also tried at 24 other places. Another learned potential climbed from 32 copies of the lowest tops. DFT tried 1 of the lowest paths, and a lower one may exist. Moves between sites and conformers are taken to be faster than the step. One calculator jumped between all these structures, which is the likely cause of any warning on its trajectory's energy.", "known_errors": ["Against 15 barriers of small molecules on Ru, Rh, Ir and NiAl, derived from measurements (three are those of functionals that match molecular beams, one of them RPBE), the mean absolute error was 0.41 eV (46% of the mean size) in rev-vdW-DF2, 0.50 (55%) in r²SCAN+rVV10, 0.35 (39%) in optB88-vdW and 0.16 (18%) in RPBE. On average rev-vdW-DF2 put the 7 from the gas 0.56 eV (77%) too low, the 5 splittings on the surface 0.29 eV (31%) too low and the 3 recombinations 0.28 eV (22%) too high. In rev-vdW-DF2, 29 differences between them of over 0.2 eV (0.87 on average) were 58% off, and 86% had the right sign. So rev-vdW-DF2 missed our pass mark (0.2 eV and 25%, with differences under 50% off and 85% right in sign). RPBE met it. Trends between faces are barely tested. No measured case had a halogen, a precursor or a large ligand, or was on Mo or a silicide.", "A random 162 steps were searched again on PET-MAD alone, about three times as hard and from another seed. In rev-vdW-DF2 its top was over 0.1 eV lower (about 14% of a typical barrier) in 24, and that much higher in 11. Only 10 of the lower ones were converged saddles that lead to the products, and those were at most 0.5 eV lower.", "As a test of the program alone, VASP made r²SCAN+rVV10 single points on the same structures for 1099 steps of smaller fragments without spin. Its barriers differed from our DFT code's by a mean 0.004 eV (0.6% of their mean size), and by at most 0.03."], "outcome": "The top is a saddle that was converged on DFT's forces, with a negative curvature along its mode. DFT relaxations from its two sides gave the structures before and after it. Those could stop at 0.05 eV/Å, so either may be a shelf and no true minimum.", "top_above_the_reactants_eV": {"rev-vdW-DF2": 0.94, "r²SCAN+rVV10": 0.91, "optB88-vdW": 0.99, "RPBE": 0.98, "range": "0.08 eV, 8% of their mean size (0.08 eV without RPBE)"}, "reaction_energy_eV": {"rev-vdW-DF2": 0.34, "r²SCAN+rVV10": 0.29, "optB88-vdW": 0.36, "RPBE": 0.38, "range": "0.09 eV, 26% of their mean size (0.07 eV without RPBE)", "signs": "agree"}, "rates": {"about": "By transition-state theory, at kT/h over the highest in free energy of the top and the two sides, with no tunnelling, diffusion or count of equivalent paths. Where two fragments meet, a constant is per site, and is to be multiplied by both coverages. The adsorbate's atoms vibrate harmonically on a rigid slab, with imaginary modes and those under 50 cm⁻¹ raised to that, which understates the entropy of what is loosely bound.", "°C": [200, 300, 400], "forward": {"rev-vdW-DF2_zero_point_change_to_the_top_eV": -0.06, "rev-vdW-DF2_prefactor_over_the_top_at_300_°C_per_s": "3.2e+12", "log10_rate_constant_per_s": {"rev-vdW-DF2": [3.0, 4.7, 5.9], "r²SCAN+rVV10": [3.4, 5.0, 6.2], "optB88-vdW": [2.6, 4.3, 5.6], "RPBE": [2.6, 4.4, 5.6], "range": [0.8, 0.7, 0.6], "range_without_RPBE": [0.8, 0.7, 0.6]}}, "backward": {"rev-vdW-DF2_zero_point_change_to_the_top_eV": 0.01, "rev-vdW-DF2_prefactor_over_the_top_at_300_°C_per_s": "9.4e+12", "log10_rate_constant_per_s": {"rev-vdW-DF2": [6.4, 7.6, 8.4], "r²SCAN+rVV10": [6.2, 7.4, 8.3], "optB88-vdW": [6.2, 7.4, 8.2], "RPBE": [6.5, 7.6, 8.4], "range": [0.3, 0.2, 0.2], "range_without_RPBE": [0.2, 0.2, 0.2]}}}, "in_rev-vdW-DF2": {"apart": {"(Cp)*": "C to 1 Ir (×5)", "CHCHCHCHCH*": "C to 2 Ir (×2); C to 1 Ir (×3)"}, "along_the_path": {"before": {"eV_against_the_top_on_the_structures_mesh": -0.95, "parting_C3–C5_Å": 1.43, "bonded": "C to 1 Ir (×5)"}, "top": {"eV_against_the_top_on_the_structures_mesh": 0.0, "parting_C3–C5_Å": 1.98, "bonded": "C to 1 Ir (×3); C to 2 Ir (×2)"}, "after": {"eV_against_the_top_on_the_structures_mesh": -0.55, "parting_C3–C5_Å": 2.63, "bonded": "C to 1 Ir (×3); C to 2 Ir (×2)"}}, "at_the_top": {"bonds_to_the_slab_Å": {"C1–Ir(s)": [2.16], "C3–Ir(s)": [2.13, 2.22], "C5–Ir(s)": [2.13, 2.22], "C7–Ir(s)": [2.16], "C9–Ir(s)": [2.13]}, "own_bonds_Å": {"C1–C3": 1.45, "C5–C7": 1.45, "C1–C9": 1.48, "C7–C9": 1.48}, "bader_charge_e": -0.31, "bader_charges_e": {"C1": -0.06, "C3": -0.23, "C5": -0.23, "C7": -0.06, "C9": -0.08}, "work_function_eV": {"clean": 5.81, "with_it": 4.88}, "d_band_centre_of_the_bonded_atoms_when_clean_eV": -2.02, "largest_move_of_a_slab_atom_Å": 0.19, "wavenumbers_cm-1": "437i 136 184 213 411 426 491 517 582 587 727 797 804 860 884 906 934 946 1067 1068 1145 1151 1265 1291 1320 3026 3035 3038 3048 3051", "structure_Å": "C1 0.00 0.00 2.08; H2 -0.77 0.38 2.76; C3 1.14 0.84 1.78; H4 1.28 1.75 2.36; C5 2.54 -0.56 1.78; H6 3.45 -0.42 2.36; C7 1.70 -1.70 2.08; H8 2.08 -2.46 2.76; C9 0.24 -1.46 2.04; H10 -0.39 -2.08 2.70; Ir(s) -0.32 0.81 0.10; Ir(s) 2.53 0.83 0.17; Ir(s) 2.51 -2.02 0.11; Ir(s) -0.26 -1.96 0.03"}}, "run_times": ["a search for a fragment's poses with the learned potential PET-MAD (90 atoms): 502 s on 16 vCPUs (AMD EPYC).", "a search for a step's saddles with the learned potential PET-MAD (90 atoms): 1,123 s on 16 vCPUs (Intel Xeon).", "rev-vdW-DF2 search for a saddle and its ends in our DFT code, with the learned potential PET-MAD choosing the steps (90 atoms): 931 s on 16 vCPUs (Intel Xeon).", "rev-vdW-DF2 relaxation of a slab in our DFT code (80 atoms): 58 s on 16 vCPUs (Intel Xeon).", "rev-vdW-DF2 single point on a slab in our DFT code, with a search for lower electronic states, 3 runs (80 to 90 atoms): 42 to 518 s each on 16 vCPUs (AMD EPYC, Intel Xeon).", "r²SCAN+rVV10 single point on a slab in our DFT code, with a search for lower electronic states, 2 runs (80 to 90 atoms): 184 to 454 s each on 16 vCPUs (AMD EPYC, Intel Xeon).", "optB88-vdW single point on a slab in our DFT code, with a search for lower electronic states, 2 runs (80 to 90 atoms): 99 to 120 s each on 16 vCPUs (Intel Xeon).", "RPBE single point on a slab in our DFT code, with a search for lower electronic states, 2 runs (80 to 90 atoms): 57 to 84 s each on 16 vCPUs (AMD EPYC, Intel Xeon).", "searches for saddles and their ends with a learned potential, and not DFT (90 atoms): 22 s on one shared H100.", "rev-vdW-DF2 force constants of an adsorbate by finite differences in our DFT code, 2 runs (90 atoms): 1,236 to 1,309 s each on 16 vCPUs (Intel Xeon)."]}